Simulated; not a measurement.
{"material": "amorphous B₄₇N₂₉Si₂₄ at 2.443 g/cm³", "nominal_atomic_percent": {"B": 47.0, "N": 29.0, "Si": 24.0}, "how_its_cells_were_made": "Learned potentials (NEPs) cooled 6 melts of about 100 atoms (starting temperature 3300 to 3900 K) at 7.3 to 140 K/ps, at the stated density. Of several coolings of each, the amorphous one of lowest energy was annealed by the learned potential PET-MAD. The amorphous ones were 5 from NEP89. VASP, in r²SCAN+rVV10 without spin, then relaxed each glass's atoms at 0 K. Springs hindered gas molecules from forming while it was hot. The density is an input. So fast a quench leaves far more dangling bonds than a real film has, and the composition may really crystallise or unmix.", "remarks": ["Some of these results are doubtful; see the notes after them."], "cells": 5, "density": {"method": "It's an input.", "g_per_cm3": 2.44}, "pressure": {"method": "The static pressure at that density, in r²SCAN+rVV10 by our DFT code.", "known_error": "It was within 1.5 GPa of VASP's in 19 films. It depends on the quench, and isn't a prediction of a deposited film's stress.", "gpa": 0.4}, "thermal_conductivity": {"method": "Calculated by the harmonic theory of Allen and Feldman, in r²SCAN+rVV10 without spin, by our plane-wave PAW DFT code. That relaxed each cell's atoms again at its volume, to 0.003 eV/Å, and found its force constants by perturbation theory, at 500 eV and the k-point (¼, ¼, ¼). They were interpolated to 4×4×4 wavevectors, with the long-ranged forces of the Born charges. Those forces are left out in cells 1, 2, 4 and 5, and the levels there are smeared by 0.05 eV. A mode's diffusivity sums its couplings to the others by the heat flux, and we gave that sum's delta function a Gaussian's standard deviation of 1.8 to 1.9 meV, which is four spacings of the lower half of the modes. The modes have Bose–Einstein statistics, and the structure is frozen at every temperature. Anharmonicity, the long free paths of sound waves, any electrons' heat and a film's interfaces are left out.", "known_error": "It failed its check, and can read far too low. For 17 films of silicon nitride, silicon and carbon at room temperature, it gave a median 0.7 of the measured value, and 0.4 to 1.0 for eight in ten. It told them apart no better than one constant does. Hydrogenated silicon came out at a third of the measured value, and a bulk diamond-like carbon at under a tenth. Three carbon films read 0.8 to 1.5 at room temperature, and 0.4 to 0.9 at 100 K.", "numerical_tests": "In tests on ten networks' cells, more k-points moved the value at 300 K by 1% or less, and the Born charges' forces by up to 3%. Twice the atoms raised silicon's by 11%. VASP's force constants, with our own sum, agreed within about 1% in one cell.", "cautions": ["Some of these results are doubtful; see the notes after them."], "at_300_k_w_per_m_k": 1.05, "its_standard_error_over_the_cells": 0.02, "by_cell_at_300_k_w_per_m_k": {"1": 1.03, "2": 1.03, "3": 1.1, "4": 1.02, "5": 1.06}, "thermal_diffusivity_at_300_k_mm2_per_s": 0.505, "by_temperature_w_per_m_k": {"100 K": 0.413, "150 K": 0.642, "200 K": 0.818, "250 K": 0.95, "300 K": 1.05, "400 K": 1.18, "500 K": 1.26, "600 K": 1.31}, "notes_on_the_results": {"cautions": ["In every cell, halving or doubling the Gaussian changes the value at 100 K by 10 to 16%.", "Cell 1: Its response to a field was very uneven, or off by over 10% by the program's estimate, so it was run again without the field."]}}, "minimum_thermal_conductivity": {"method": "Cahill and Pohl's formula, for comparison, with the speeds of sound from Voigt's averages of VASP's r²SCAN+rVV10 elastic constants. For those a learned potential proposed how the ions follow a strain.", "known_error": "For 17 films, the value at 300 K was a median 0.75 of the measured one, and 0.55 to 1.5 for eight in ten. It told them apart no better than one constant does.", "longitudinal_and_transverse_speeds_km_per_s": [9.53, 5.54], "at_300_k_w_per_m_k": 1.6, "at_high_temperature_w_per_m_k": 2.3}, "thermodynamics": {"method": "Our harmonic sums over the same r²SCAN+rVV10 modes of our DFT code, at constant volume.", "known_error": "They weren't checked against measurements. They leave out anharmonicity, expansion, the glass transition and the configurational entropy.", "heat_capacity_j_per_g_k": {"100 K": 0.22, "150 K": 0.403, "200 K": 0.574, "250 K": 0.723, "300 K": 0.851, "400 K": 1.05, "500 K": 1.18, "600 K": 1.27}, "vibrational_entropy_at_300_k_j_per_k_and_mole_of_atoms": 10.5, "zero_point_energy_mev_per_atom": 116.0}, "vibrations": {"method": "Our sums over the same harmonic r²SCAN+rVV10 modes and Allen–Feldman diffusivities of our DFT code, with the cells pooled. A participation ratio is 1 where all atoms share a mode's energy equally.", "known_error": "They weren't checked against measurements. In four cells of various glasses, VASP's wavenumbers agreed within about 5 cm⁻¹ (root mean square). So small a cell describes the lowest band poorly, and overstates a localised mode's participation ratio.", "columns": ["per cent of the modes", "their mean diffusivity in mm²/s", "per cent of the conductivity at 300 K", "their mean participation ratio at Γ", "per cent of the infrared intensity at Γ, by the Born charges of cell 3"], "by_wavenumber_per_cm": {"0 to 100": [1.4, 1.774, 9.0, 0.13, 0.3], "100 to 200": [8.2, 0.784, 22.6, 0.32, 1.1], "200 to 300": [11.2, 0.629, 22.8, 0.37, 2.2], "300 to 400": [11.5, 0.51, 17.0, 0.39, 4.1], "400 to 500": [11.0, 0.411, 11.4, 0.39, 4.8], "500 to 600": [10.0, 0.34, 7.2, 0.38, 6.3], "600 to 700": [9.7, 0.281, 4.7, 0.34, 6.2], "700 to 800": [7.9, 0.241, 2.6, 0.28, 8.3], "800 to 900": [6.4, 0.194, 1.3, 0.22, 9.1], "900 to 1000": [5.5, 0.125, 0.6, 0.18, 11.3], "1000 to 1100": [4.2, 0.108, 0.3, 0.15, 7.2], "1100 to 1200": [4.4, 0.08, 0.2, 0.15, 13.4], "1200 to 1300": [4.1, 0.106, 0.1, 0.12, 13.0], "1300 to 1400": [3.5, 0.136, 0.1, 0.12, 8.9], "1400 to 1500": [1.1, 0.085, 0.0, 0.08, 3.7]}}, "notes_on_the_results": {"remarks": ["1 of the 6 melts ended with crystallites or stacked layers, and is left out."]}, "run_times": ["r²SCAN+rVV10 relaxation, perturbation theory with a field and Allen–Feldman sums in our DFT code, 2 runs (100 atoms): 419 to 565 s each on 16 vCPUs (AMD EPYC).", "r²SCAN+rVV10 relaxation, perturbation theory and Allen–Feldman sums in our DFT code, 4 runs (100 atoms): 381 to 431 s each on 16 vCPUs (AMD EPYC, Intel Xeon)."]}